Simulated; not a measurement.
{"formula": "NaH3Se2O6", "space_group": "P2_1/c", "property": "relaxed structure and ground state", "method": {"name": "PBEsol", "program": "dft", "in_general": "The crystal is relaxed with density functional theory in a plane-wave PAW code, using PBEsol, a GGA functional, with spin. DFT starts from a learned potential's guess (PET-MAD or PET-OMat) where that lies near the starting structure, and from the starting structure too where the guess goes far. A few collinear magnetic orders are tried wherever a moment survives, and the relaxation keeps the starting symmetry unless such an order lowers it. All this is at 0 K, for perfectly ordered crystals, without zero-point energy, spin–orbit coupling, a Hubbard U or long-range dispersion forces.", "caveats": ["In the real crystal, each H lies in one of two places at random. Here a third of them lie midway between those places, and the rest in one of them."]}, "values": {"volume_Å3_per_atom": 11.74, "density_g_per_cm3": 3.3, "formation_energy_eV_per_atom": -1.112, "band_gap_eV": 4.26, "least_direct_gap_eV": 4.46, "magnetic_order": "none"}, "structure": {"cell": {"a": 5.758, "b": 4.789, "c": 11.583, "beta": 118.06}, "sites": [["Na", "2a", 0, 0, 0], ["H", "2b", 0.5, 0, 0], ["H", "4e", 0.2709, 0.0326, 0.6709], ["Se", "4e", 0.331, 0.6115, 0.8315], ["O", "4e", 0.1412, 0.7039, 0.1953], ["O", "4e", 0.3404, 0.6878, 0.4573], ["O", "4e", 0.351, 0.2087, 0.6471]], "relaxed_in": "PBEsol", "starting_structure": "a calculated one from the Materials Cloud three-dimensional crystals database, as copied in the data set Massive Atomic Diversity", "before_relaxation": {"space_group": "P2_1/c", "cell": {"a": 5.742, "b": 4.739, "c": 11.572, "beta": 118.09}, "sites": [["Na", "2a", 0, 0, 0], ["H", "2b", 0.5, 0, 0], ["H", "4e", 0.2693, 0.029, 0.672], ["Se", "4e", 0.331, 0.6072, 0.8315], ["O", "4e", 0.1386, 0.7033, 0.1956], ["O", "4e", 0.3416, 0.6914, 0.4582], ["O", "4e", 0.3522, 0.2077, 0.6484]]}}, "notes_on_the_results": {"notes": ["Relaxed NaH₃Se₂O₆: space group P2_1/c, 24 atoms in the primitive cell, 11.74 Å³ per atom, 3.30 g/cm³", "Neighbours: Na has 6 O (2 at 2.39, 2 at 2.41 and 2 at 2.46 Å) [NaO₆ octahedron, angles 82 to 98°]. H1 has 2 O at 1.21 Å (180° apart). H2 has 1 O at 1.06 Å, and faces 1 O at 1.46 Å (O–H···O 176°). Se has 3 O (1 at 1.69, 1 at 1.72 and 1 at 1.79 Å) [SeO₃ trigonal pyramid]. O1 has 1 H at 1.46 Å on another atom, 1 Se at 1.69 Å and 1 Na at 2.46 Å. O2 has 1 H at 1.21 Å, 1 Se at 1.72 Å and 1 Na at 2.41 Å. O3 has 1 H at 1.06 Å, 1 Se at 1.79 Å and 1 Na at 2.39 Å.", "Formation energy: −1.112 eV per atom, from bcc Na (space group Im-3m), H₂ molecules, trigonal Se (space group P3_121) and O₂ molecules.", "Magnetism: no moments survive from a start with parallel spins.", "Band gap (PBEsol): 4.26 eV, indirect, from Γ to a point near k = (0.5, 0.19, 0). The least direct gap is 4.46 eV, at a point near k = (0.5, 0.21, 0). Here k is in the reciprocal axes of the conventional cell."]}, "run_times": {"this_calculation": ["The learned potential PET-MAD, first guess at the structure, which DFT may not use (24 atoms): 14 s on 4 vCPUs (AMD EPYC).", "PBEsol single point, 2 runs (24 atoms): 13 s (36 k-points, spin-polarised) and 16 s (144 k-points) on 4 vCPUs (AMD EPYC).", "PBEsol relaxation (24 atoms, 36 k-points, 9 steps): 6 s on 16 vCPUs (AMD EPYC).", "PBEsol single point with band energies (24 atoms, 36 k-points, bands at 93 k-points): 21 s on 16 vCPUs (AMD EPYC).", "PBEsol single point with band energies, 2 runs (24 atoms, 36 k-points): 7 s (bands at 9 k-points) and 13 s (bands at 43 k-points) on 4 vCPUs (AMD EPYC).", "Together these used 11 vCPU-minutes."]}}